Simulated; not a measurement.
{"fragment": "Al(N(CH3)2)I2", "formula": "AlC2H6NI2", "face": "Al₃Ti(110)", "about": "Part of a network of reactions for the thermal atomic layer deposition of Al3Ti on itself. The slab was cut from the crystal at rev-vdW-DF2's lattice (a = 3.833, c = 8.610 Å), and is 8.1 Å thick, with its lowest 57% of atoms held and Al outermost. In rev-vdW-DF2 it had the lowest surface energy of 23 endings of 9 low-index faces that aren't polar, each in its smallest cell, at chemical potentials midway between those of the film's equilibria with its two neighbouring solids. In rev-vdW-DF2's tests of this slab with Cl, CO and an adatom, a finer k-mesh than the energies' moved an energy of adsorption by up to 0.03 eV (1.9%), a wider cell (where the site was the same) by 0.007 eV (0.5%), and more held layers by 0.07 eV (4.5%), where the percentages are of those energies' mean size.", "method": "Plane-wave PAW DFT. rev-vdW-DF2 made the structures and vibrations, from starts that learned potentials proposed, and r²SCAN+rVV10, optB88-vdW and RPBE are single points on those structures. optB88-vdW is close kin to rev-vdW-DF2, so their agreement shows little, and RPBE has no dispersion, so it binds large fragments too weakly. A star marks what is adsorbed. Each fragment is alone in its cell on a clean face, where a film that grows is crowded and rough. Energies are electronic, with no zero-point energy unless they say so. The slab is Al66Ti18, with its lowest 48 atoms held, in a cell of 1.40 nm² by 25 Å, with a dipole correction. Its k-mesh is 2×2 shifted for structures and 3×3 shifted for energies, which are extrapolated from a Gaussian smearing of 0.2 eV. Each energy had a search for lower electronic states. rev-vdW-DF2's also tested for a magnet, and the other methods have spin only where it found one. Free molecules and solids were relaxed in rev-vdW-DF2 too, in cells and meshes of their own, and each method has one cutoff for them and the slab. Atoms count as bonded within 1.22 times the sum of their covalent radii plus 0.1 Å, and hollows of different stacking aren't told apart. Wavenumbers are with the slab held still, so by the reduced mass the stretch of a bond to one of its atoms is too low, by up to about half where that atom is much the lighter.", "search": "The learned potential PET-MAD relaxed 112 starts, which were made by docking it at random sites. It then tried 96 changes to the lowest. Another learned potential relaxed 144 more starts. DFT relaxed 5 of the proposed structures.", "known_errors": ["Against 9 binding energies of H, O and small molecules on Ru, Rh and Ir, derived from measurements, the mean absolute error was 0.33 eV (29% of the mean size) in rev-vdW-DF2, 0.49 (43%) in r²SCAN+rVV10, 0.33 (29%) in optB88-vdW and 0.29 (25%) in RPBE. In rev-vdW-DF2, all of them were too strong. RPBE's error is mostly that of NH₃ and two alkanes, which it binds too weakly or not at all. In rev-vdW-DF2, 7 differences between them of over 0.2 eV (0.61 on average) were 25% off, and 100% had the right sign. So rev-vdW-DF2 missed our pass mark (0.2 eV and 25%, with differences under 50% off and 85% right in sign). Trends between faces are barely tested. No measured case had a halogen, a precursor or a large ligand, or was on Mo or a compound.", "In all 26 whole reactions that were checked against tabulated enthalpies (of metal halides, carbonyls and RuO₄), all four methods put the way from the gaseous precursor to the film too far uphill, by a mean 1.6 to 1.9 eV a molecule (47% to 57% of the mean size). Their spread doesn't show this error, and how it's shared among the steps is unknown.", "A random 75 early fragments were searched again, about three times as hard and from another seed. In rev-vdW-DF2 that found a state over 0.1 eV lower (3% of a mean formation energy) in 6 of them, by at most 0.8 eV. The larger ones among them had had about 50 to 65 starts on PET-MAD, where later ones have 112."], "first_starts_that_became_something_else_on_PET-MAD": {"Al(N(CH3)2)I* + I*": 10, "Al(N(CH3)2)* + 2 I*": 2}, "adsorption_energy_eV": {"reaction": "Al(N(CH3)2)I2(g) → Al(N(CH3)2)I2*", "rev-vdW-DF2": -2.71, "r²SCAN+rVV10": -2.8, "optB88-vdW": -2.7, "RPBE": -1.36, "range": "1.44 eV, 60% of their mean size (0.10 eV without RPBE)", "signs": "agree"}, "formation_energy_eV": {"reaction": "Al(solid) + 2 CH4(g) + NH3(g) + 2 HI(g) → Al(N(CH3)2)I2* + 3.5 H2(g)", "rev-vdW-DF2": -3.03, "r²SCAN+rVV10": -2.97, "optB88-vdW": -3.29, "RPBE": -1.16, "range": "2.13 eV, 82% of their mean size (0.32 eV without RPBE)", "signs": "agree"}, "desorption": {"about": "Whole, by detailed balance with an ideal gas, assuming that every collision sticks with no barrier, on 15 sites a nm². It may react sooner. The adsorbate's atoms vibrate harmonically on a rigid slab, with imaginary modes and those under 50 cm⁻¹ raised to that, which understates the entropy of what is loosely bound.", "°C": [200, 300, 400], "rev-vdW-DF2_zero_point_change_on_adsorbing_eV": 0.02, "free_energy_of_adsorption_at_10_Pa_eV": {"rev-vdW-DF2": [-1.22, -0.92, -0.63], "r²SCAN+rVV10": [-1.32, -1.02, -0.72], "optB88-vdW": [-1.21, -0.91, -0.62], "RPBE": [0.13, 0.43, 0.72]}, "log10_rate_constant_per_s": {"rev-vdW-DF2": [-9.4, -4.5, -1.1], "r²SCAN+rVV10": [-10.4, -5.3, -1.8], "optB88-vdW": [-9.3, -4.4, -1.1], "RPBE": [5.0, 7.4, 9.0], "range": [15.4, 12.7, 10.8], "range_without_RPBE": [1.1, 0.9, 0.7]}}, "in_rev-vdW-DF2": {"bonded": "Al to 4 Al and 1 Ti; N to 1 Al; I to 1 Al", "bonds_to_the_slab_Å": {"Al1–Ti(s)": [2.74], "Al1–Al(s)": [2.8, 2.89, 3.02, 3.06], "N6–Al(s)": [2.02], "I12–Al(s)": [2.78]}, "own_bonds_Å": {"Al1–N6": 2.0, "C2–N6": 1.48, "N6–C7": 1.48, "Al1–I11": 2.65, "Al1–I12": 2.85}, "bader_charge_e": -1.1, "bader_charges_e": {"Al1": 1.19, "C2": 0.29, "N6": -1.5, "C7": 0.29, "I11": -0.7, "I12": -0.71}, "work_function_eV": {"clean": 4.3, "with_it": 4.4}, "d_band_centre_of_the_bonded_atoms_when_clean_eV": 1.23, "largest_move_of_a_slab_atom_Å": 0.17, "wavenumbers_cm-1": "15 33 39 56 73 89 96 152 182 201 210 257 266 293 303 333 446 486 879 1016 1070 1088 1133 1202 1384 1412 1414 1432 1432 1448 2884 2904 2953 2967 2991 3002", "poses_and_their_eV_above_it_on_the_structures_mesh": [["Al to 4 Al and 1 Ti; N to 1 Al; I to 1 Al", 0.0], ["Al to 2 Al; N to 1 Al; I to 1 Al", 0.75]], "structure_Å": "Al1 0.00 0.00 1.48; C2 2.50 1.02 2.73; H3 2.98 0.21 2.16; H4 3.21 1.87 2.79; H5 2.31 0.65 3.76; N6 1.24 1.45 2.09; C7 0.66 2.54 2.90; H8 1.37 3.39 2.95; H9 -0.28 2.91 2.45; H10 0.44 2.20 3.92; I11 -2.16 0.30 2.97; I12 1.02 -2.27 2.86; Ti(s) 0.00 -0.15 -1.26; Al(s) 1.44 2.01 0.16; Al(s) -1.37 -2.27 -0.04; Al(s) -1.38 2.00 -0.08; Al(s) 1.40 -2.30 0.10"}, "run_times": ["a search for a fragment's poses with the learned potential PET-MAD (96 atoms): 534 s on 16 vCPUs (AMD EPYC).", "relaxations with a learned potential, and not DFT (96 atoms): 24 s on one shared H100.", "rev-vdW-DF2 relaxation of a slab, 6 runs (84 to 96 atoms): 22 to 363 s each on 16 vCPUs (AMD EPYC, Intel Xeon).", "rev-vdW-DF2 single point on a slab, with a search for lower electronic states, 3 runs (84 to 96 atoms): 16 to 961 s each on 16 vCPUs (AMD EPYC, Intel Xeon).", "r²SCAN+rVV10 single point on a slab, with a search for lower electronic states, 2 runs (84 to 96 atoms): 87 to 237 s each on 16 vCPUs (AMD EPYC, Intel Xeon).", "optB88-vdW single point on a slab, with a search for lower electronic states, 2 runs (84 to 96 atoms): 23 to 43 s each on 16 vCPUs (AMD EPYC).", "RPBE single point on a slab, with a search for lower electronic states, 2 runs (84 to 96 atoms): 21 to 160 s each on 16 vCPUs (AMD EPYC, Intel Xeon).", "rev-vdW-DF2 force constants of an adsorbate by finite differences in the DFT code, 2 runs (96 atoms): 400 to 700 s each on 16 vCPUs (AMD EPYC, Intel Xeon)."]}